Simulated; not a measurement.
{"formula": "Ca2SiO4", "space_group": "P2_1/c", "property": "point defect", "of": {"defect": "Cl on O's site", "site": ["O", "4e", 0.1499, 0.1679, 0.1375]}, "method": {"name": "r²SCAN supercell at one k-point, searched from several starting structures in PBEsol, relaxed in VASP, given its energies by single points in our DFT code, corrected for its size, and set against HSE06's band edges", "program": "VASP 6.6.1 for the supercells' structures, with our DFT code for their energies, our DFT code for the band edges and the permittivity, and pydefect 0.10.1 for the correction", "known_error": "Twenty donors' levels were 0.15 eV from measured ones on average, but the seven deeper than 0.1 eV were 0.4 off and the worst 1.4; formation energies were 0.5 eV off for Schottky and Frenkel pairs, nearly all in halides, and a like calculation of neutral oxygen vacancies was 0.8 eV off. All those tests but the oxygen vacancies' had VASP's energies for the supercells, and not our DFT code's. The cells weren't relaxed again in our DFT code, which would usually change the energies only slightly."}, "notes": ["The remaining notes are on the crystal's structure and ground state.", "A real form can lie above another if it is made at high pressure or temperature. DFT can also misrank two forms, as r²SCAN puts rutile above anatase, and hcp Co above bcc.", "The gap in r²SCAN is typically 20 to 30% too narrow, by our tests."], "caution": "Some of these results are doubtful; see the notes after them.", "values": {"host_band_gap_eV": 6.64, "stable_charges": null, "transition_levels": [{"charges": "+1/0", "above_valence_band_eV": null, "below_conduction_band_eV": null}], "formation_energy_with_fermi_level_at_valence_band_top_eV": {"+1": -1.94, "0": null}, "formation_energy_with_fermi_level_in_mid_gap_eV": 1.38, "growth_for_these_energies": {"favours_the_defect": "most", "chemical_potentials_from_elements_at_0_K_eV": {"Cl": -3.39, "O": -4.96}, "in_equilibrium_with": ["elemental Si", "solid Ca₃SiO₄Cl₂ from the Materials Project"]}}, "structure": {"cell": {"a": 5.505, "b": 6.738, "c": 10.387, "beta": 117.03}, "sites": [["Ca", "4e", 0.017, 0.0023, 0.2985], ["Ca", "4e", 0.2952, 0.6562, 0.5688], ["Si", "4e", 0.3494, 0.2184, 0.5817], ["O", "4e", 0.1499, 0.1679, 0.1375], ["O", "4e", 0.2752, 0.1704, 0.9271], ["O", "4e", 0.2755, 0.5138, 0.0583], ["O", "4e", 0.3287, 0.7501, 0.3066]], "relaxed_in": "r²SCAN", "starting_structure": "a measured one from the Crystallography Open Database"}, "ground_state": {"method": "r²SCAN", "program": "our DFT code", "energy_above_hull_meV_per_atom": 14, "magnetic_order": "none"}, "notes_on_the_results": {"notes": ["Charges from +1 to −1 were calculated, in a supercell of 112 atoms whose images lie 11.5 Å apart. There, at one mean-value k-point, away from Γ, VASP relaxed ten defect structures with PBEsol, and then, with r²SCAN, the best at each charge that the defect held. A relaxation stops, often at its first step in the second functional, once it is predicted to gain under 4 meV more in the first or 8 meV in the second, and that gain is counted. One that runs out of steps may have up to 50 meV left. The size correction (after Kumagai and Oba) uses a static permittivity of 11.0 to 13.6 by axis. Of three sites it is on the one that is lowest at a charge of +1, by 0.94 and 1.07 eV in PBEsol. Its other charges were started only there, and on another site its levels may differ. Of the four sites that O has, only three were calculated.", "Aligned by the mean electrostatic potential, HSE06's valence-band top lies 0.80 eV below r²SCAN's, and its conduction-band bottom 0.20 eV above r²SCAN's, whose gap is 5.64 eV with the supercell's settings. Unless it is said below, a deep level stays put while those edges move, so its depth changes by that edge's shift.", "The formation energies and levels are from single points in our DFT code with r²SCAN, at the same k-point, on the structures that VASP relaxed: the perfect cell's and the defect's at charges of +1, 0 and −1. The elements' energies are our DFT code's too, as the chemical potentials are. The structures, the spins, the orbitals that decide which states count and the trapped electron's binding are VASP's. So are r²SCAN's own gap and band edges above.", "The level (+1/0) isn't settled: at a charge of 0, the search for a trapped electron found only one that has at most a quarter of its orbital on any one atom, and whose depth this method can't give. Such a carrier can still be a small polaron that one atom shares with its neighbours. By r²SCAN or r²SCAN+rVV10, with the self-interaction taken out, most that we examined had over two thirds of their orbital on seven atoms. Whatever that state's energy, the charges +1 and −1 cross 5.56 eV above the valence-band top and 1.08 eV below the conduction-band bottom, so the donor level is at least that deep.", "At a charge of +1, it has 4 Ca at 2.56 to 2.71 Å, 1 Si at 2.73 Å and 5 O at 2.89 to 3.02 Å, where O had 1 Si at 1.64 Å, 4 Ca at 2.39 to 2.63 Å and 5 O at 2.57 to 3.00 Å, and one Si atom has moved 1.0 Å away from the defect's site. At a charge of −1, it has 4 Ca at 2.53 to 2.70 Å, 5 O at 2.83 to 2.99 Å and 1 Si at 2.89 Å, where O had 1 Si at 1.64 Å, 4 Ca at 2.39 to 2.63 Å and 5 O at 2.57 to 3.00 Å, and one O atom has moved 1.1 Å away from the defect's site.", "These further numbers aren't settled. A state at a charge of 0 isn't counted, since a carrier might trap itself more deeply. If it is counted, then by r²SCAN's own states, at +1, 0 and −1, the metastable (+1/0) lies 0.43 eV below the conduction-band bottom. At a charge of 0 the search for a trapped electron found one that is bound by 0.90 eV, but only 20% of it lies on its leading atom. The distortion that traps the electron costs 2.19 eV, so that its light would peak at 3.56 eV.", "Whether a charge more negative than 0 is stable isn't known, since that turns on an energy that this method can't give.", "These numbers aren't settled, and are only for information. The charges that came out stable are +1 and −1. With the Fermi level at the valence-band top, the formation energy came out at 4.65 eV or less at a charge of 0 and 9.19 eV at −1. A bound isn't a run's energy, but that of the next charge with a weakly bound carrier added. Counted from the valence-band top, the runs put the level (+1/−1) at 5.56 eV.", "Cl₂ and O₂ are taken as no richer than at 1000 K and 1 bar, and all else is at 0 K. With the Fermi level less than 1.94 eV above the valence-band top its energy is below zero, so it would form until it had pushed the Fermi level back.", "Only the nearest neighbours are listed, so longer bonds may be left out. HSE06 often makes so wide a gap too narrow, by a few tenths of an eV or, in the widest, by over 2 eV, so levels may lie further from one edge or both than is given, and one just inside the true gap may be missed. The edges' error also passes into the formation energies of charged states, and of those with a shallow or localised carrier.", "The remaining notes are on the crystal's structure and ground state.", "The crystal lies 14 meV per atom above another structure of this formula, a measured one (COD 9014595) in space group Pnma."]}, "run_times": {"this_property": ["Our DFT code, r²SCAN single point, 5 runs: from 12 s (28 atoms, 30 k-points) to 2.6 min (112 atoms, 1 k-point) on 4 vCPUs, summing to 6.1 min.", "Our DFT code, HSE06 single point (28 atoms, 18 k-points): 55 s on 16 vCPUs (AMD EPYC).", "Our DFT code, r²SCAN single point with band energies (28 atoms, 72 k-points, bands at 4 k-points): 8 s on 16 vCPUs (AMD EPYC).", "Our DFT code, r²SCAN DFPT Γ-point phonons, permittivity and Born charges with their ground state (28 atoms, 30 k-points, further k-points of its own for the field's response): 61 s on 16 vCPUs (AMD EPYC).", "pydefect, finite-size charge corrections, 14 runs: 2 to 4 s each on 4 vCPUs (AMD EPYC), summing to 38 s.", "Its runs, timed or not, include those on the perfect crystal, and any on an element, but not those behind its hull of competing phases."]}}